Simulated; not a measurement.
{"formula": "Ba2SiSe5", "space_group": "Cm", "property": "refractive index and optical absorption", "method": {"name": "r²SCAN+rVV10 by independent particles, moved to HSE06's gap, without excitons, local fields, phonons or spin–orbit coupling", "program": "dft", "known_error": "In our tests on 54 crystals with direct gaps over 1.2 eV, it missed the refractive index measured below the gap by 3% on average, while Abbe numbers were about a quarter too high, and absorption near the edge was often only half the measured."}, "notes": ["Local fields, which are strong in a molecule or a molecular ion, would lower the index most along its bonds, and can halve the birefringence.", "The onsets share the error of HSE06's gap. In our tests on 150 semiconductors to which it gave 1 to 4 eV, HSE06 missed the measured gap by 0.3 eV on average, and was up to about 1 eV too narrow in ionic ones.", "Coordinates of k are in the reciprocal axes of the conventional cell.", "The remaining notes are on the crystal's structure and ground state.", "The gap in r²SCAN+rVV10 is typically 20 to 30% too narrow, by our tests."], "caution": "Some of these results are doubtful; see the notes after them.", "values": {"refractive_index_at_long_wavelengths": 2.4, "electronic_permittivity": 5.75, "refractive_index_at_589_nm": 2.6, "refractive_index_at_589_nm_by_polarisation": {"at 24° from a": 2.51, "along b": 2.6, "at 65° from c": 2.68}, "birefringence_at_long_wavelengths": 0.147, "birefringence_at_589_nm": 0.179, "abbe_number": null, "onset_of_direct_absorption_at_1_per_μm_eV": 2.14, "onset_above_band_gap_eV": 0.38, "onset_of_direct_absorption_at_10_per_μm_eV": 3.48, "direct_absorption_at_589_nm_per_μm": 0.88, "efficiency_of_an_ideal_solar_cell_0.5_μm_thick_by_direct_absorption_percent": 18.1}, "structure": {"cell": {"a": 8.641, "b": 10.476, "c": 7.072, "beta": 130.83}, "sites": [["Ba", "4b", 0, 0.2386, 0], ["Si", "2a", 0.1304, 0, 0.6521], ["Se", "2a", 0.3118, 0, 0.0674], ["Se", "2a", 0.3474, 0, 0.5579], ["Se", "2a", 0.6891, 0, 0.9431], ["Se", "4b", 0.4771, 0.3085, 0.5077]], "relaxed_in": "r²SCAN+rVV10", "starting_structure": "a calculated one from the Alexandria database"}, "ground_state": {"method": "r²SCAN+rVV10", "program": "dft", "energy_above_hull_meV_per_atom": 88, "magnetic_order": "none"}, "notes_on_the_results": {"notes": ["Every transition is moved up by 0.59 eV, which makes the least direct gap 1.82 eV, as in HSE06. The band gap in HSE06 is 1.75 eV, and without phonons nothing is absorbed between the two.", "The transition across r²SCAN+rVV10's least direct gap, at the zone-boundary point k = (0, 0, 0.5), is weak: its Kane energy 2|p|²/m is 0.06 eV, as a mean over polarisations. No transition at that point up to 3.0 eV higher has a mean Kane energy of 1 eV.", "Direct absorption that is under 1 per μm, but can still matter in a thick piece, begins at the least direct gap of 1.82 eV.", "Some polarisation reaches 1 per μm at 1.86 eV, and at 2.55 eV all of them do, a spread of 0.69 eV. The first polarisation lies along b and the last at 63° from a, 90° apart.", "Up to 9 eV, the mean ε₂, smoothed by 0.1 eV, has a peak of 8.8 at 5.9 eV.", "Light of 589 nm lies above the direct gap, so the index there is the real part of a complex one, which we haven't tested and which can change fast with the wavelength. The mean index rises by 0.1396 from 656 to 486 nm, for an Abbe number of 11.5, which doesn't count, since the crystal absorbs at or near those wavelengths.", "Sunlight (AM1.5G) offers 21.0 mA/cm² above the band gap of 1.75 eV, of which a film 500 nm thick on a mirror, with no reflection at its front, absorbs 13.6 by direct transitions. With only the radiative loss of a perfect absorber with that gap, a film's efficiency would be 18.1%.", "Spin–orbit coupling, which is left out, narrows the band gap by 0.07 eV, and may move the onsets by as much."]}, "run_times": {"this_property": ["HSE06 single point with band energies (8 atoms, 60 k-points, bands at 6 k-points): 32 s on 16 vCPUs (AMD EPYC).", "r²SCAN+rVV10 single point with independent-particle optics (8 atoms, 80 k-points, 105 bands, k·p interpolation between the k-points): 71 s on 4 vCPUs (AMD EPYC).", "r²SCAN+rVV10 single point with independent-particle optics (8 atoms, 80 k-points, 1 k-point for the optics, 24 empty bands): 38 s on 4 vCPUs (AMD EPYC).", "Together these used 16 vCPU-minutes."]}}